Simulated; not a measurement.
{"formula": "Sc8Ru2Sn", "space_group": "Imm2", "property": "Bader charges", "method": {"name": "r²SCAN, with Bader's analysis of the density", "program": "our DFT code", "known_error": "In our tests on over 100 crystals, our DFT code's and VASP's mean charges of an element differed by 0.01 e in the median, and by about 0.3 e at most, in perchlorates, where our DFT code's match a calculation with all the electrons."}, "notes": ["Sites are numbered by element in the order of the structure's list, and are given only where an element's atoms differ by 0.05 e or more.", "A Bader charge is not an oxidation state: in a salt it's usually smaller, and in an alloy it also counts how the atoms share the space.", "Our own script averages the atoms' charges, and gives any maximum of the density on a bond between two like atoms of a non-metal or metalloid to those atoms.", "Electrons between the atoms, as in an electride, count as an atom's unless the density has a maximum there.", "The values leave out spin–orbit coupling."], "structure": {"cell": {"a": 4.899, "b": 14.77, "c": 6.496}, "sites": [["Sc", "2a", 0, 0, 0], ["Sc", "2b", 0, 0.5, 0.2385], ["Sc", "4d", 0, 0.1736, 0.6549], ["Sc", "4d", 0, 0.2102, 0.114], ["Sc", "4d", 0, 0.3864, 0.7922], ["Ru", "4d", 0, 0.3302, 0.4165], ["Sn", "2a", 0, 0, 0.4427]], "relaxed_in": "r²SCAN", "starting_structure": "a calculated one from the Alexandria database"}, "values": {"mean_charges_e": {"Sc": 1.27, "Ru": -3.79, "Sn": -2.56}, "charges_of_unlike_sites_e": {"Sc1": 1.21, "Sc2": 1.3, "Sc3": 1.35, "Sc4": 1.23, "Sc5": 1.24}, "mean_basin_volumes_Å3": {"Sc": 13.7, "Ru": 41.8, "Sn": 41.6}}, "ground_state": {"method": "r²SCAN", "program": "our DFT code", "energy_above_hull_meV_per_atom": 64, "magnetic_order": "none"}, "run_times": {"this_property": ["Our DFT code, r²SCAN single point with Bader charges (11 atoms, 432 k-points): 28 s on 16 vCPUs (AMD EPYC)."]}}